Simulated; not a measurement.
{"formula": "Y2GeSi", "space_group": "P2_1/m", "property": "Bader charges", "method": {"name": "r²SCAN, with Bader's analysis of the density", "program": "our DFT code", "known_error": "In our tests on over 100 crystals, our DFT code's and VASP's mean charges of an element differed by 0.01 e in the median, and by about 0.3 e at most, in perchlorates, where our DFT code's match a calculation with all the electrons."}, "notes": ["A Bader charge is not an oxidation state: in a salt it's usually smaller, and in an alloy it also counts how the atoms share the space.", "Our own script averages the atoms' charges, and gives any maximum of the density on a bond between two like atoms of a non-metal or metalloid to those atoms.", "Electrons between the atoms, as in an electride, count as an atom's unless the density has a maximum there."], "structure": {"cell": {"a": 5.733, "b": 3.896, "c": 8.348, "beta": 107.61}, "sites": [["Y", "2e", 0.2065, 0.25, 0.4287], ["Y", "2e", 0.7124, 0.25, 0.9317], ["Ge", "2e", 0.6297, 0.25, 0.2903], ["Si", "2e", 0.1305, 0.25, 0.7899]], "relaxed_in": "r²SCAN", "starting_structure": "a calculated one from the Alexandria database"}, "values": {"mean_charges_e": {"Y": 1.52, "Ge": -1.54, "Si": -1.5}, "mean_basin_volumes_Å3": {"Y": 16.9, "Ge": 27.8, "Si": 27.3}}, "ground_state": {"method": "r²SCAN", "program": "our DFT code", "energy_above_hull_meV_per_atom": 7, "magnetic_order": "none"}, "run_times": {"this_property": ["Our DFT code, r²SCAN single point with Bader charges (8 atoms, 490 k-points): 9 s on 16 vCPUs (AMD EPYC)."]}}